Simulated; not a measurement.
{"formula": "Y5NiRh4", "space_group": "P4/mmm", "property": "optical response and colour of a metal", "method": {"name": "r²SCAN", "program": "dft", "known_error": "In our tests on 21 metals, its reflectance near 633 nm missed the measured one by 4 percentage points in the median, but by 19 to 28 in copper, TiN and AuAl₂, and in an earlier test by 38 in VN."}, "notes": ["The spectrum is that of independent particles, without local fields or spin–orbit coupling. The free electrons' damping isn't calculated, but taken as 0.1 eV. The transitions between bands are smeared by 0.1 eV, and their lifetimes, which would smooth peaks and dips, are left out.", "A reflectance is a flat surface's at normal incidence, and the colour is that of its mirror reflection in daylight. They and ε are means over polarisations. The film is free-standing and has that mean ε, and the sunlight is AM1.5G. The sphere is far smaller than the wavelength, and a value for a range is a mean over photon energy. The dip is the lowest clear local minimum from 390 to 750 nm, and its place is only rough.", "The lowest plasmon is taken as the first energy at which ε₁ rises through zero with an ε₂ under 2, or under 5 if that zero is sharp. The strongest peak of energy loss can lie far higher. Over 8 eV ε₁ often grazes zero, so the plasmon can be many eV wide, and another zero could have counted. Its energy hasn't been tested against measurement."], "values": {"unscreened_plasma_energy_of_free_electrons_eV": 4.35, "least_unscreened_plasma_energy_over_polarisations_eV": 3.98, "polarisation_of_plasmon_and_onset": "along c", "lowest_plasmon_eV": 11.37, "interband_onset_eV": null, "reflectance_percent": {"450 nm": 35, "550 nm": 41, "633 nm": 53, "650 nm": 56}, "permittivity_at_633_nm": {"ε1": -4.4, "ε2": 9.0}, "dip_in_reflectance": {"wavelength_nm": 500, "reflectance_percent": 34}, "interband_ε2": {"0.5 eV": 77, "0.75 eV": 44, "1 eV": 29, "1.25 eV": 18, "1.5 eV": 14, "2 eV": 8.6, "3 eV": 10, "5 eV": 8.8}, "plasmonic_quality_−ε1/ε2_at_633_nm": 0.48, "colour_CIELAB": {"L*": 71, "a*": 8, "b*": 9, "C*": 12}, "sunlight_absorbed_by_an_opaque_piece_percent": 40, "daylight_through_a_10_nm_film_percent": 46, "width_of_hyperbolic_range_eV": 0.0, "absorption_of_a_small_sphere_in_water_um2_per_um3": {"400 to 700 nm": 23, "700 to 1350 nm": 6.4}, "mean_interband_ε2_from_800_to_2500_nm": 32}, "structure": {"cell": {"a": 3.394, "c": 17.178}, "sites": [["Y", "1a", 0, 0, 0], ["Y", "2g", 0, 0, 0.2013], ["Y", "2g", 0, 0, 0.4019], ["Ni", "1d", 0.5, 0.5, 0.5], ["Rh", "2h", 0.5, 0.5, 0.1008], ["Rh", "2h", 0.5, 0.5, 0.3019]], "relaxed_in": "r²SCAN", "starting_structure": "a calculated one from the Alexandria database"}, "ground_state": {"method": "r²SCAN", "program": "dft", "energy_above_hull_meV_per_atom": 14, "magnetic_order": "none"}, "notes_on_the_results": {"notes": ["The free electrons' plasma energy is 4.35 eV (4.0 across c and 5.0 along c). The plasmon is given for light polarised along c, where the crystal conducts best. That polarisation's ε₁ first rises through zero at 2.40 eV, but with an ε₂ of 7.1 that is too damped to count as a plasmon. The lowest zero that is sharp, or has little loss, is the plasmon at 11.37 eV.", "Up to 8 eV, the mean ε₂ of the transitions between bands has a local peak of 11 at 4.4 eV. For light polarised along c, the ε₂ of the transitions between bands is already over 1 at 0.3 eV, the lowest energy that is looked at, so no onset is given. A clear window, in which it stays under 1 just above the plasmon, is looked for only where the plasmon lies under 5 eV.", "At 633 nm, depending on the polarisation, it reflects 52% across c and 55% along c, a contrast of 3 points.", "Between 0.5 and 5 eV, a small sphere of it in water absorbs with its most prominent peak at 2.29 eV, where its cross-section for each volume is 27 μm² per μm³ and ε is −1.4 + 7.7i for the polarisation that absorbs most. By 5 eV that cross-section has risen further, to 55. The sphere's plasmon needs ε₁ near −3.5 and a small ε₂.", "From 2.32 eV to 2.39 eV, ε₁ is negative for one polarisation and positive for another, and that is the widest of several such stretches. But to count as hyperbolic it has to be larger in size than ε₂ in both, and no such range is 0.05 eV wide. Within that stretch it comes nearest at 2.36 eV, where ε is 0.49 + 7.8i across c and −0.53 + 7.3i along c."]}, "run_times": {"this_property": ["r²SCAN single point with independent-particle optics (10 atoms, 324 k-points, 162-point k-mesh for the optics, 181 bands, k·p interpolation between the k-points): 1.9 min on 4 vCPUs (AMD EPYC)."]}}